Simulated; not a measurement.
{"formula": "NaMnF4", "space_group": "P2_1/c", "property": "effective masses", "method": {"name": "r²SCAN+U without spin–orbit coupling or phonons, as the bare bands' conductivity masses, averaged over each edge's carriers at 300 K", "program": "The DFT code and BoltzTraP2 26.3.1"}, "notes": ["A carrier's mass is the harmonic mean over directions.", "The distance to the next band is the least at one k-point, among the states within 0.1 eV of the edge.", "A density-of-states mass is that of one band with both spins which would hold as many carriers.", "The moments are held in their order, which a real crystal may have lost at 300 K. Another order, even of nearly the same energy, can halve or double a heavy mass.", "These masses can depend strongly on the U, and with the same U two codes differed by a quarter in one of our tests. Real carriers in such a crystal may hop as small polarons, which are left out.", "Coordinates of k are in the reciprocal axes of the conventional cell.", "The remaining notes are on the crystal's structure and ground state.", "In our tests on five chlorides and bromides, the gap in r²SCAN with a U was up to 1.5 eV too narrow. We have tested no fluoride, whose gap may be several eV too narrow.", "r²SCAN+U can choose the wrong magnetic order, or give one to a crystal that really has none."], "caution": "Some of these results are doubtful; see the notes after them.", "structure": {"cell": {"a": 5.739, "b": 4.896, "c": 5.793, "beta": 108.79}, "sites": [["Na", "2a", 0, 0, 0], ["Mn", "2d", 0.5, 0, 0.5], ["F", "4e", 0.1943, 0.1551, 0.3854], ["F", "4e", 0.3762, 0.7331, 0.6629]], "relaxed_in": "r²SCAN+U (U = 1.7 eV on Mn)", "starting_structure": "a measured one from the Crystallography Open Database"}, "values": {"electron_mass_mₑ": 9.9, "electron_masses_by_direction_mₑ": {"at 19° from c": 6.1, "along b": 12, "at 19° from the normal to the bc plane": 17}, "electron_density_of_states_mass_mₑ": 13, "effective_density_of_conduction_states_at_300_K_per_cm3": 1.2e+21, "conduction_bottom_at": "near k = (0.5, 0.33, 0)", "distance_to_the_next_conduction_band_of_its_spin_eV": 0.0, "distance_to_the_conduction_bottom_of_the_other_spin_eV": 1.75, "hole_mass_mₑ": 3.8, "hole_masses_by_direction_mₑ": {"at 2° from c": 2.1, "along b": 3.7, "at 2° from the normal to the bc plane": 29}, "hole_density_of_states_mass_mₑ": 3.2, "effective_density_of_valence_states_at_300_K_per_cm3": 1.4e+20, "valence_top_at": "Γ", "distance_to_the_next_valence_band_of_its_spin_eV": 0.92, "distance_to_the_valence_top_of_the_other_spin_eV": 2.16}, "ground_state": {"method": "r²SCAN+U", "program": "dft", "energy_above_hull_meV_per_atom": 0, "magnetic_order": "ferromagnetic", "kind_of_order_is_decided_in_this_method": false}, "notes_on_the_results": {"notes": ["HSE06 puts the conduction bottom at zone-boundary point k = (0.5, 0, 0), so the electrons' masses may differ from these.", "The gap of these bands, 2.15 eV, is well under HSE06's, 3.90, but HSE06 can overstate the gaps of such compounds, so either may be the nearer.", "The remaining notes are on the crystal's structure and ground state.", "The magnetic order is undecided, since the lowest states are too close to rank with confidence.", "The gap depends on the order: in r²SCAN+U and on the same k-points, another state, with opposed spins and no net moment, has a gap that is 0.06 eV wider."], "on_the_method": {"known_error": "We have no test on magnets or on bands as narrow as its electrons' and holes', whose masses depend strongly on the functional and the U, and whose real carriers often hop as small polarons."}}, "run_times": {"this_property": ["r²SCAN+U single point with band energies, 6 runs (12 atoms, 288 k-points, spin-polarised): from 14 s (bands at 1 k-point) to 27 s (bands at 320 k-points) on 16 vCPUs (AMD EPYC), summing to 2.0 min.", "BoltzTraP2, band interpolation and Boltzmann transport (12 atoms, 4 bands, 531 irreducible k-points): 10 s on 4 vCPUs (AMD EPYC).", "Together these used 33 vCPU-minutes."]}}